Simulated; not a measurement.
{"formula": "Ba2AgIn3Al4", "space_group": "P-4m2", "property": "plasma frequency and Fermi velocity", "method": {"name": "r²SCAN", "program": "The DFT code and BoltzTraP2 26.3.1", "known_error": "In our tests on 28 metals, its plasma frequencies missed the measured ones by 13% in the median and were mostly too high, most of all in the magnets Fe and FeSn, at 1.7 and 2.6 times the measured."}, "notes": ["BoltzTraP2 interpolated the bands from 9912 irreducible k-points. The sums over the Fermi surface are at 300 K, without spin–orbit coupling. The plasma frequency is Drude's, unscreened. All electrons are taken to have one mean free path λ, which isn't calculated. Correlations that make electrons heavier are left out."], "values": {"plasma_frequency_eV": 3.57, "rms_fermi_velocity_1e5_m_per_s": 6.04, "resistivity_times_mean_free_path_1e-16_ohm_m2": 25.0, "lowest_plasma_frequency_eV": 2.35, "highest_plasma_frequency_eV": 4.05, "resistivity_times_mean_free_path_along_best_axis_1e-16_ohm_m2": 20.1, "resistivity_times_mean_free_path_along_worst_axis_1e-16_ohm_m2": 48.0}, "structure": {"cell": {"a": 4.703, "c": 11.664}, "sites": [["Ba", "2g", 0, 0.5, 0.249], ["Ag", "1a", 0, 0, 0], ["In", "1b", 0.5, 0.5, 0], ["In", "2g", 0, 0.5, 0.6354], ["Al", "1c", 0.5, 0.5, 0.5], ["Al", "1d", 0, 0, 0.5], ["Al", "2g", 0, 0.5, 0.8751]], "relaxed_in": "r²SCAN", "starting_structure": "a calculated one from the Alexandria database"}, "ground_state": {"method": "r²SCAN", "program": "dft", "energy_above_hull_meV_per_atom": 43, "magnetic_order": "none"}, "notes_on_the_results": {"notes": ["The plasma frequency is 4.05 eV in the ab plane and 2.35 along c, with a root mean square of 3.57. On their own k-mesh, these sums have 0.35 states per eV and atom at the Fermi level.", "The resistivity times λ is 20.1 × 10⁻¹⁶ Ω m² in the ab plane and 48.0 along c, with a harmonic mean of 25.0."]}, "run_times": {"this_property": ["r²SCAN single point with band energies (10 atoms, 196 k-points, bands at 40 k-points): 23 s on 4 vCPUs (AMD EPYC).", "r²SCAN single point with band energies, 17 runs (10 atoms, 196 k-points): from 10 s (bands at 92 k-points) to 66 s (bands at 1,982 k-points) on 16 vCPUs (AMD EPYC), summing to 11 min.", "BoltzTraP2, band interpolation and Boltzmann transport, 5 runs (10 atoms, 4 bands): from 3 s (40 irreducible k-points) to 12 s (1,350 irreducible k-points) on 4 vCPUs (Intel Xeon), summing to 28 s.", "BoltzTraP2, band interpolation and Boltzmann transport, 2 runs (10 atoms, 4 bands): 68 s (3,696 irreducible k-points) and 7.9 min (9,912 irreducible k-points) on 32 vCPUs (AMD EPYC).", "Together these used 7.8 vCPU-hours."]}}